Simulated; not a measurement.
{"formula": "La2ZnGa3", "space_group": "Fmmm", "property": "orbital make-up of the electronic states", "method": {"name": "r²SCAN, with Löwdin's projections of the states", "program": "our DFT code", "known_error": "In our tests on 61 crystals, our DFT code and VASP agreed within 0.05 eV on a centre and 1 point on a share nine times in ten, but another choice of orbitals often changes a share by 10 to 60% of itself, and typically moves a centre by 0.1 eV, or by 0.3 for an early metal's d and 0.7 for a metal's p."}, "notes": ["Our DFT code projects the states on free atoms' orbitals, made orthogonal by Löwdin's method, and our own script averages over energy, so counts and shares are approximate.", "A shell's centre is the mean energy of the middle 80% of its filled states, over all its element's atoms, and its marks are the means around their 10% and 90% points. Its count includes its share of the bonds, so a formally empty shell has one too.", "In our tests against measurement (in arXiv:1505.05245 and arXiv:2007.11150), r²SCAN put the d states of Zn and Cd 1.6 to 3.2 eV too high.", "Energies are from the Fermi level, and states are counted down to −12 eV, or −17 for La 5d, Zn 3d, Ga 4s and Ga 4p. A shell may have gaps between its marks, so its centre is a mean and needn't be a level. Weight in a distant band can pull a mark far out, and the centre too.", "Densities of states are of both spins, and are converged to about 5%, except beside narrow peaks and in dips. Those at the Fermi level are averaged over about 0.1 eV, so beside a steep edge they take in its tail.", "The rest of the states lies in shells that aren't named, such as most elements' outer s, or in no orbital, as between the atoms. Most metals' empty p shells aren't projected on, so their neighbours' counts and shares take in part of that weight.", "The d shell of La is wide enough to take in part of the neighbours' states, so its weight in the filled states and at the Fermi level can be too high.", "The f shell of La is empty in the free atom, so its count is mixed in from other states, and its weight in the filled states and at the Fermi level depends much on the projection."], "caution": "The crystal's structure or ground state is in some doubt; see the notes after the results.", "values": {"filled_shells": {"La 5d": {"electrons_per_atom": 2.1, "centre_eV": -1.66, "lower_mark_eV": -6.3, "upper_mark_eV": -0.2}, "La 4f": {"electrons_per_atom": 0.1, "centre_eV": -1.26, "lower_mark_eV": -4.6, "upper_mark_eV": -0.2}, "Zn 3d": {"electrons_per_atom": 9.9, "centre_eV": -7.2, "lower_mark_eV": -7.5, "upper_mark_eV": -6.9}, "Ga 4s": {"electrons_per_atom": 1.1, "centre_eV": -6.31, "lower_mark_eV": -8.2, "upper_mark_eV": -2.8}, "Ga 4p": {"electrons_per_atom": 2.4, "centre_eV": -1.94, "lower_mark_eV": -6.1, "upper_mark_eV": -0.3}}, "states_at_the_fermi_level_per_eV_per_atom": 0.55, "mean_states_per_eV_per_atom_in_ranges_from_the_fermi_level": {"−1.5 to 0 eV": 0.77, "−0.3 to 0 eV": 0.84, "0 to 0.3 eV": 0.56, "0 to 1.5 eV": 0.36}, "shares_at_the_fermi_level_percent": {"La 5d": 56, "Ga 4p": 32, "La 4f": 4, "Ga 4s": 1, "the rest": 7}, "states_at_the_fermi_level_per_eV_per_atom_of_its_element": {"La 5d": 0.93, "La 4f": 0.065, "Zn 3d": 0.014, "Ga 4s": 0.01, "Ga 4p": 0.35}}, "structure": {"cell": {"a": 8.858, "b": 8.661, "c": 14.965}, "sites": [["La", "8f", 0.25, 0.25, 0.25], ["La", "8g", 0.2513, 0, 0], ["Zn", "8i", 0, 0, 0.1668], ["Ga", "8i", 0, 0, 0.3331], ["Ga", "16m", 0, 0.2506, 0.4165]], "relaxed_in": "r²SCAN", "starting_structure": "a calculated one from the Alexandria database"}, "ground_state": {"method": "r²SCAN", "program": "our DFT code", "energy_above_hull_meV_per_atom": 17, "magnetic_order": "ferromagnetic"}, "notes_on_the_results": {"notes": ["Within 1.5 eV of the Fermi level the density of states, per eV and atom and averaged over about 0.1 eV, is highest (1.19) at −0.60 eV. It stays above half of that from −0.93 to −0.03 eV. Within 1.5 eV of the Fermi level it is lowest (0.12) at +1.20 eV.", "The remaining notes are on the crystal's structure and ground state.", "DFT often gives a metal weak moments that the real one lacks, so this one's may not be real."]}, "run_times": {"this_property": ["Our DFT code, r²SCAN single point with density of states (12 atoms, 6×6×6 k-mesh, 12×12×12 k-mesh for the density of states, spin-polarised): 2.0 min on 16 vCPUs (AMD EPYC)."]}}